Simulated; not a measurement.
{"material": "amorphous SiO₂/largely crystalline HfO₂ with an oxide layer of 75% Na and 25% Dy", "family": "dipole layers between amorphous silica and largely crystalline hafnia", "design": {"dopant": "Na", "codopant": "Dy", "share": 25}, "added_cations_1e14_per_cm2": {"Dy": 1.81, "Na": 5.44}, "method": "Learned potentials made this structure. NEP89 quenched the two films, and PET-MAD relaxed them, and then, with every mass set to 25 u, melted the middle of the stack at 5000 K, held it at 3200 K for 4.5 ps, cooled it to 1400 K in 9 ps and then to 100 K, and relaxed it. r²SCAN in our DFT code at 500 eV (PAW, Γ point, dipole correction) then relaxed it for up to 12 steps, towards 0.12 eV/Å. Atoms tagged 0 stayed where the potentials put them, and those tagged 2 moved as one body. The undoped stacks' and crystalline oxides' values were calculated beforehand in our DFT code, with the same PAW files. A threshold shift is the vacuum step of a blank, which is the same stack with a layer of HfO₂, less this stack's. The learned potential is poor for open 4f shells, so it melted Y in place of Dy, and only the DFT relaxation tells the two apart. There Dy is trivalent, with its 4f electrons held in the core, so their levels are left out of the gap.", "check_against_measurements": "This method missed its check: for six elements, differences between mean shifts were 0.32 V off, where 0.25 was allowed and predicting no change gives 0.44. That supports a large change's direction, and not its size. The other quantities are unchecked. Measured with Dy alone, in other stacks: about −0.25 V from a 1 nm cap, of which an unknown share reached the interface (Van Elshocht et al., Journal of Vacuum Science and Technology B 27, 209, 2009). No measured shift was compared for Na.", "limits": "There is no silicon channel, gate metal or fixed charge, and the layer was put at the interface by hand. The potentials have no explicit long-range electrostatics. PET-MAD's energies favour large dipoles more than r²SCAN's do, so it probably exaggerates differences between layers. The slab's free faces can set its gap. The melt's height is fixed by an assumed volume for each oxide, which the added thickness mostly repeats.", "note": "This is one small glass. Its step scatters from glass to glass by 0.6 to 1.2 V, depending on the layer, so only the mean of many is a prediction. A state's shares are as our DFT code divides it among the atoms, and another division would give other shares.", "caution": "Some of these results are doubtful; see the notes after them.", "zero_of_the_shifts": "The blank only adds HfO₂ to HfO₂, which should shift nothing, yet its vacuum step lies 0.26 ± 0.05 V from that of the stack with no layer, for an unknown cause. So the zero of these shifts is unsure by about that much, and those from the blank were mostly more negative than the measured ones.", "threshold_shift_of_all_cells_V": {"mean": -1.34, "standard_error": 0.082, "cells": 127, "mean_from_the_stack_with_no_layer": -1.087}, "r2SCAN": {"vacuum_step_hafnia_less_silica_eV": -1.392, "slab_gap_eV": 4.134, "highest_filled_state_shares": {"O": 0.94, "Si": 0.0, "Hf": 0.04, "Na": 0.01, "Dy": 0.0}, "lowest_empty_state_shares": {"O": 0.39, "Si": 0.0, "Hf": 0.61, "Na": 0.0, "Dy": 0.0}, "threshold_shift_V": -0.152, "largest_force_left_eV_per_angstrom": 0.103, "dopants": {"Dy": {"effective_coordination_number": 5.15, "oxygen_bond_angstrom": 2.295, "share_of_its_oxygens_on_Si": 0.55, "share_of_its_oxygens_on_Hf": 0.45}, "Na": {"effective_coordination_number": 4.08, "oxygen_bond_angstrom": 2.385, "share_of_its_oxygens_on_Si": 0.46, "share_of_its_oxygens_on_Hf": 0.58}}, "Si_O_Si_bridges": 42, "oxygens_on_one_Si": 12, "O_O_bonds": 0}, "structure_from_the_learned_potentials": {"cell_angstrom": [10.5, 10.5, 29.0], "elements": "O Si Si Si O O O Si O O O O O O O Si O O Si Si O O Si O O Si O O Si O Si O Si O Si O O O Si O O O O O Si Si O O O Si O O O O Si O O Si O O O O O Si O Si O Si Si Si O O O O O Hf O Hf O O Hf Hf Hf Hf Hf O O O Hf O O O O Hf O Hf O O O O O O O O O O O O O Hf O Hf Hf O Hf Hf O O O O Hf Hf O O O Hf O O Hf O Hf Hf Hf O O O Hf O O O O Hf O O Na O O Na Na Na O Na Dy Dy Na O O O", "tags": "11101010011010101100010010001110100001111110111101101010100001010011101011112111111121212122222122121222122212212221111121112221112222112212212111111111111111", "positions_angstrom": [[8.097, 5.187, 19.374], [6.451, 9.713, 10.631], [8.965, 9.03, 11.893], [6.634, 8.382, 7.733], [9.302, 8.422, 13.328], [3.826, 2.789, 9.048], [6.992, 0.747, 10.682], [9.465, 2.589, 8.5], [0.504, 2.255, 8.037], [9.903, 9.94, 17.994], [9.861, 8.186, 10.877], [0.215, 10.23, 7.994], [10.078, 8.214, 15.734], [9.564, 5.928, 6.313], [4.916, 9.633, 11.159], [0.152, 10.073, 6.359], [0.854, 1.876, 12.609], [6.226, 3.899, 14.035], [8.408, 1.641, 6.064], [4.251, 2.934, 7.508], [5.741, 6.997, 7.735], [2.498, 10.236, 12.124], [5.97, 5.375, 7.656], [7.142, 5.053, 6.592], [7.112, 5.135, 11.819], [5.689, 0.572, 6.326], [8.088, 7.968, 7.189], [10.138, 7.206, 8.624], [1.891, 1.191, 11.608], [9.995, 5.498, 10.967], [6.76, 5.795, 10.326], [8.391, 1.663, 7.698], [3.85, 3.394, 10.563], [6.766, 9.087, 9.175], [2.854, 0.858, 6.371], [1.548, 0.157, 5.699], [4.211, 0.313, 5.656], [1.224, 0.84, 10.194], [9.598, 6.782, 10.098], [3.23, 7.632, 11.62], [5.4, 6.664, 10.568], [7.394, 7.35, 17.719], [3.031, 2.309, 11.407], [4.683, 4.481, 7.209], [6.984, 7.873, 16.166], [4.035, 6.246, 11.368], [8.317, 5.095, 16.818], [9.207, 2.252, 10.054], [3.076, 2.492, 6.446], [5.787, 4.408, 12.63], [5.476, 7.552, 15.824], [6.43, 4.784, 9.091], [7.967, 6.711, 9.878], [9.149, 4.119, 8.104], [8.495, 6.11, 18.068], [2.651, 0.53, 7.982], [4.662, 5.644, 12.777], [9.586, 7.378, 7.09], [9.504, 0.503, 5.665], [8.792, 3.213, 5.665], [6.974, 1.133, 5.475], [5.25, 3.458, 11.408], [6.045, 9.573, 6.82], [3.73, 9.145, 12.182], [5.433, 1.809, 7.362], [8.686, 4.574, 6.61], [7.329, 8.854, 11.735], [8.414, 1.408, 11.209], [9.392, 7.352, 14.556], [1.196, 0.878, 8.616], [8.224, 2.441, 12.402], [10.424, 8.464, 6.193], [1.122, 10.298, 19.704], [0.031, 1.5, 16.641], [9.278, 0.09, 11.658], [6.525, 0.9, 17.415], [10.218, 1.291, 21.71], [3.298, 6.842, 19.084], [3.096, 7.739, 17.419], [9.438, 2.638, 18.964], [9.018, 3.15, 16.82], [0.568, 1.298, 18.613], [10.407, 8.652, 19.414], [6.661, 8.899, 19.352], [6.718, 5.07, 23.098], [1.377, 2.796, 19.883], [4.97, 9.022, 23.463], [4.949, 7.835, 19.881], [4.97, 7.654, 21.992], [2.349, 0.334, 15.487], [3.214, 3.82, 21.512], [6.718, 6.538, 21.704], [10.222, 3.819, 21.515], [10.218, 5.069, 23.101], [3.216, 1.29, 21.707], [0.669, 1.863, 14.615], [4.966, 3.773, 23.463], [1.471, 9.019, 23.464], [8.474, 8.097, 19.923], [10.217, 6.538, 21.708], [7.347, 0.203, 19.095], [1.47, 3.772, 23.475], [1.468, 0.962, 23.525], [8.468, 0.965, 23.524], [2.239, 3.081, 14.975], [8.465, 6.217, 23.522], [6.725, 3.818, 21.515], [4.969, 0.963, 23.517], [2.068, 5.144, 19.157], [4.969, 2.404, 21.991], [6.726, 9.067, 21.509], [3.265, 3.462, 19.084], [1.468, 7.654, 21.99], [1.467, 6.215, 23.522], [8.469, 7.656, 21.99], [0.105, 4.477, 19.312], [3.914, 3.66, 17.226], [1.593, 7.648, 19.897], [9.722, 3.272, 14.811], [7.392, 9.452, 16.183], [10.218, 10.316, 23.095], [9.372, 10.178, 16.086], [0.272, 4.052, 17.43], [4.775, 5.178, 19.168], [3.22, 6.539, 21.708], [6.721, 10.319, 23.094], [10.22, 9.068, 21.508], [6.858, 2.951, 17.818], [6.355, 4.052, 19.408], [5.304, 9.733, 17.931], [1.468, 2.406, 21.999], [8.47, 2.408, 21.997], [3.218, 10.315, 23.094], [8.474, 3.773, 23.474], [5.065, 1.04, 15.962], [7.811, 7.117, 14.979], [3.217, 5.068, 23.099], [6.722, 1.29, 21.704], [2.597, 1.616, 18.089], [4.97, 6.216, 23.525], [8.472, 9.022, 23.465], [3.316, 1.997, 16.208], [3.218, 9.067, 21.507], [10.011, 6.558, 18.459], [6.932, 1.796, 14.179], [4.137, 8.949, 13.714], [10.045, 5.981, 14.085], [3.382, 10.308, 19.604], [1.146, 5.086, 15.622], [1.282, 9.231, 13.979], [3.308, 4.973, 10.627], [5.526, 4.878, 15.996], [9.277, 4.367, 12.722], [4.029, 9.241, 16.067], [6.009, 7.554, 13.473], [4.976, 2.561, 19.864], [10.141, 0.173, 14.391], [8.051, 1.357, 16.182]]}, "structure_after_r2SCAN": {"cell_angstrom": [10.5, 10.5, 29.0], "elements": "O Si Si Si O O O Si O O O O O O O Si O O Si Si O O Si O O Si O O Si O Si O Si O Si O O O Si O O O O O Si Si O O O Si O O O O Si O O Si O O O O O Si O Si O Si Si Si O O O O O Hf O Hf O O Hf Hf Hf Hf Hf O O O Hf O O O O Hf O Hf O O O O O O O O O O O O O Hf O Hf Hf O Hf Hf O O O O Hf Hf O O O Hf O O Hf O Hf Hf Hf O O O Hf O O O O Hf O O Na O O Na Na Na O Na Dy Dy Na O O O", "tags": "11101010011010101100010010001110100001111110111101101010100001010011101011112111111121212122222122121222122212212221111121112221112222112212212111111111111111", "positions_angstrom": [[8.276, 5.207, 19.321], [6.466, 9.72, 10.626], [8.99, 9.048, 11.881], [6.634, 8.382, 7.733], [9.341, 8.465, 13.32], [3.826, 2.789, 9.048], [7.005, 0.755, 10.667], [9.465, 2.589, 8.5], [0.504, 2.255, 8.037], [10.13, 9.917, 17.928], [9.871, 8.184, 10.872], [0.215, 10.23, 7.994], [10.131, 8.186, 15.702], [9.564, 5.928, 6.313], [4.933, 9.641, 11.15], [0.152, 10.073, 6.359], [0.874, 1.9, 12.587], [6.243, 3.882, 14.029], [8.408, 1.641, 6.064], [4.251, 2.934, 7.508], [5.741, 6.997, 7.735], [2.525, 10.243, 12.123], [5.97, 5.375, 7.656], [7.142, 5.053, 6.592], [7.142, 5.116, 11.806], [5.689, 0.572, 6.326], [8.088, 7.968, 7.189], [10.138, 7.206, 8.624], [1.908, 1.187, 11.599], [10.009, 5.489, 10.94], [6.776, 5.793, 10.323], [8.391, 1.663, 7.698], [3.867, 3.392, 10.566], [6.766, 9.087, 9.175], [2.854, 0.858, 6.371], [1.548, 0.157, 5.699], [4.211, 0.313, 5.656], [1.233, 0.828, 10.19], [9.605, 6.782, 10.095], [3.258, 7.632, 11.629], [5.423, 6.665, 10.566], [7.557, 7.36, 17.678], [3.055, 2.298, 11.4], [4.683, 4.481, 7.209], [7.093, 7.879, 16.138], [4.063, 6.247, 11.369], [8.494, 5.12, 16.764], [9.213, 2.27, 10.056], [3.076, 2.492, 6.446], [5.82, 4.396, 12.62], [5.575, 7.563, 15.837], [6.43, 4.784, 9.091], [7.976, 6.713, 9.875], [9.149, 4.119, 8.104], [8.682, 6.126, 18.015], [2.651, 0.53, 7.982], [4.713, 5.643, 12.766], [9.586, 7.378, 7.09], [9.504, 0.503, 5.665], [8.792, 3.213, 5.665], [6.974, 1.133, 5.475], [5.272, 3.451, 11.403], [6.045, 9.573, 6.82], [3.759, 9.149, 12.179], [5.433, 1.809, 7.362], [8.686, 4.574, 6.61], [7.351, 8.87, 11.732], [8.419, 1.414, 11.203], [9.442, 7.356, 14.506], [1.196, 0.878, 8.616], [8.219, 2.437, 12.403], [10.424, 8.464, 6.193], [1.319, 10.312, 19.665], [0.126, 1.52, 16.616], [9.297, 0.106, 11.639], [6.644, 0.926, 17.385], [10.43, 1.306, 21.659], [3.487, 6.84, 19.063], [3.251, 7.788, 17.437], [9.609, 2.642, 18.976], [9.135, 3.145, 16.805], [0.741, 1.304, 18.574], [10.612, 8.654, 19.363], [6.86, 8.909, 19.305], [6.93, 5.086, 23.048], [1.581, 2.8, 19.836], [5.182, 9.038, 23.412], [5.152, 7.838, 19.834], [5.182, 7.67, 21.942], [2.468, 0.355, 15.468], [3.426, 3.835, 21.462], [6.93, 6.553, 21.653], [10.434, 3.835, 21.465], [10.43, 5.084, 23.051], [3.428, 1.306, 21.657], [0.764, 1.872, 14.602], [5.178, 3.788, 23.412], [1.683, 9.034, 23.414], [8.673, 8.108, 19.873], [10.429, 6.554, 21.658], [7.561, 0.197, 18.997], [1.682, 3.787, 23.424], [1.68, 0.977, 23.474], [8.68, 0.98, 23.473], [2.338, 3.093, 14.924], [8.677, 6.232, 23.471], [6.937, 3.833, 21.465], [5.181, 0.978, 23.466], [2.263, 5.141, 19.089], [5.181, 2.419, 21.941], [6.938, 9.082, 21.459], [3.455, 3.457, 19.015], [1.68, 7.669, 21.939], [1.679, 6.231, 23.472], [8.681, 7.671, 21.94], [0.295, 4.485, 19.274], [4.116, 3.651, 17.158], [1.784, 7.644, 19.86], [9.82, 3.283, 14.788], [7.496, 9.455, 16.16], [10.43, 10.331, 23.045], [9.481, 10.187, 16.069], [0.408, 4.037, 17.406], [4.963, 5.179, 19.117], [3.432, 6.555, 21.657], [6.933, 10.334, 23.044], [10.432, 9.083, 21.458], [7.06, 2.969, 17.778], [6.546, 4.073, 19.364], [5.431, 9.782, 17.938], [1.68, 2.422, 21.948], [8.682, 2.423, 21.946], [3.43, 10.33, 23.044], [8.686, 3.789, 23.423], [5.202, 1.022, 15.899], [7.861, 7.113, 14.921], [3.429, 5.083, 23.049], [6.934, 1.305, 21.654], [2.75, 1.645, 18.004], [5.182, 6.231, 23.474], [8.684, 9.037, 23.415], [3.464, 2.019, 16.12], [3.43, 9.082, 21.457], [10.201, 6.563, 18.413], [6.943, 1.768, 14.163], [4.183, 8.957, 13.707], [10.084, 5.993, 13.997], [3.566, 10.298, 19.53], [1.138, 5.067, 15.54], [1.396, 9.209, 14.029], [3.33, 4.972, 10.637], [5.645, 4.964, 15.959], [9.341, 4.336, 12.689], [4.158, 9.277, 16.074], [6.042, 7.572, 13.463], [5.179, 2.566, 19.8], [10.278, 0.155, 14.389], [8.163, 1.351, 16.142]]}, "notes_on_the_results": {"known_limit": "Where our DFT code holds a lanthanide's 4f shell in the core, it uses pslibrary's PAW files with an added f projector. That projector was set by agreement with VASP, so a repeat in VASP isn't wholly independent. "}, "run_times": ["melt and quench of 2 cells with the learned potential PET-MAD, 64 runs (158 atoms): 2,603 to 5,170 s each on 4 vCPUs (AMD EPYC, Intel Xeon).", "r²SCAN relaxation in our DFT code, 127 runs (158 atoms): 119 to 779 s each on 16 vCPUs (AMD EPYC, Intel Xeon).", "HSE06 single point in our DFT code, 4 runs (158 atoms): 431 to 1,361 s each on 16 vCPUs (AMD EPYC, Intel Xeon)."]}